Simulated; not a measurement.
{"formula": "BaPrTcN4", "space_group": "P2_1/m", "property": "relaxed structure and formation energy", "method": {"name": "r²SCAN", "program": "our DFT code", "known_error": "On compounds of trivalent lanthanides with 4f in the core in our tests, it missed measured volumes by 1.5% and five formation enthalpies by 0.1 eV per atom on average. Its competing phases and elements may have used any of our builds. Put on one zero, their energies agreed within 0.13 meV per atom in nine of ten, but about one magnetic run in fifty ended in another state."}, "notes": ["A learned potential took the relaxation's first steps, and DFT finished it. No distortion of lower symmetry was looked for, except any that an order of spins or orbitals brings, so the crystal may be unstable against one.", "The hull is built from a list of measured and predicted phases of these elements, in the same method. Most of those were relaxed by a learned potential and then loosely by DFT, which in a few left the potential's cell as it was.", "The density takes Tc's mass number as 98.", "A label such as N1 counts that element's sites, in the structure's order.", "The formation energy is relative to bcc Ba, double hcp Pr, hcp Tc and N₂ molecules.", "Our list of phases has no other structure of this formula, so none was compared.", "Pr is calculated as trivalent, with its 4f electrons held in the core, so their moment and levels are left out. Its PAW file is pslibrary's, regenerated with an added f projector that was set by agreement with VASP.", "Holding 4f in the core leaves false steps in formation energy from one lanthanide to the next. The energy above the hull mostly cancels these steps. A frozen 4f shell overstates the lanthanides' contraction. In our r²SCAN tests against measured cells, insulators' volumes were typically 2% too large with Pr or Nd and 1 to 2% too small with Dy to Tm, against 0.5% too large with Y, La or Lu.", "Technetium has no stable isotope, so this crystal is radioactive.", "The gap in r²SCAN is usually too narrow, but the 4f levels that are left out, above all Pr's and Tb's, can really lie inside a wide gap, and make the real one narrower still."], "structure": {"cell": {"a": 6.092, "b": 5.87, "c": 7.465, "beta": 106.82}, "sites": [["Ba", "2e", 0.2161, 0.25, 0.4275], ["Pr", "2e", 0.2833, 0.25, 0.9485], ["Tc", "2e", 0.7414, 0.25, 0.823], ["N", "2e", 0.9213, 0.25, 0.0576], ["N", "2e", 0.9254, 0.25, 0.6719], ["N", "4f", 0.4505, 0.508, 0.2144]], "relaxed_in": "r²SCAN", "before_relaxation": {"source": "a calculated one from the Alexandria database", "space_group": "P2_1/m", "cell": {"a": 6.132, "b": 5.926, "c": 7.52, "beta": 106.56}, "sites": [["Ba", "2e", 0.2166, 0.25, 0.4254], ["Pr", "2e", 0.2854, 0.25, 0.948], ["Tc", "2e", 0.745, 0.25, 0.8252], ["N", "2e", 0.9272, 0.25, 0.0596], ["N", "2e", 0.9303, 0.25, 0.6728], ["N", "4f", 0.4489, 0.5077, 0.2106]]}}, "values": {"formation_energy_eV_per_atom": -0.942, "energy_above_hull_meV_per_atom": 0, "band_gap_eV": 2.02, "gap_is_direct": false, "least_direct_gap_eV": 2.08, "density_g_per_cm3": 5.62, "volume_Å3_per_atom": 18.25, "magnetic_order_without_4f_moments": "none", "dimensions_of_bonding": 3, "is_polar": false, "nearest_neighbours_Å": {"Tc–N": 1.78, "Pr–N": 2.47, "Ba–N": 2.83}, "neighbours": {"Ba": "8 N at 2.83 to 3.19 Å", "Pr": "8 N (6 at 2.47 to 2.70 and 2 at 3.18 Å), 4 Tc (1 at 3.16, 1 at 3.19 and 2 at 3.42 Å), 2 Ba at 3.72 and 3.79 Å and 2 Pr at 3.87 Å [1 more N at 3.73 Å]", "Tc": "4 N (1 at 1.78 and 3 at 1.81 Å) and 4 Pr (1 at 3.16, 1 at 3.19 and 2 at 3.42 Å) [TcN₄ tetrahedron, angles 103 to 113°]", "N1": "1 Tc at 1.78 Å, 3 Pr (1 at 2.56 and 2 at 3.18 Å) and 1 Ba at 2.83 Å", "N2": "1 Tc at 1.81 Å, 1 Pr at 2.53 Å and 3 Ba (1 at 2.89 and 2 at 3.09 Å)", "N3": "1 Tc at 1.81 Å, 2 Pr at 2.47 and 2.70 Å and 2 Ba at 2.86 and 3.19 Å"}, "shortest_distances_of_other_pairs_Å": {"Ba–Tc": 3.53}, "lowest_mixture_of_other_formulas": [{"formula": "Pr2TcN4", "space_group": "P2_1/c", "share_of_atoms": 0.5, "formation_energy_eV_per_atom": -1.034, "structure_is_by_analogy": true}, {"formula": "Ba2TcN3", "space_group": "P-1", "share_of_atoms": 0.429, "formation_energy_eV_per_atom": -0.84, "structure_is_by_analogy": true}, {"formula": "N2", "space_group": "Pa-3", "share_of_atoms": 0.071, "formation_energy_eV_per_atom": -0.016, "structure_is_from": "the Materials Project"}], "energy_above_that_mixture_meV_per_atom": -64}, "notes_on_the_results": {"notes": ["Through its 8 N, Ba shares faces with 2 Pr, edges with 4 Ba, 2 Pr and 3 Tc, and corners with 2 Ba, 4 Pr and 2 Tc. Through its 8 N, Pr shares faces with 2 Ba, edges with 2 Ba, 4 Pr and 4 Tc, and corners with 4 Ba and 2 Pr. Through its 4 N, Tc shares edges with 3 Ba and 4 Pr, and corners with 2 Ba.", "No moments survive from a start with parallel spins.", "The band gap is indirect, from the zone-boundary point k = (0.5, 0, 0) to Γ. The least direct gap lies at a point near k = (0.2, 0, 0). Here k is in the reciprocal axes of the conventional cell."]}, "run_times": {"relaxation_and_ground_state": ["The learned potential PET-OMat, first guess at the structure, which DFT may not use (14 atoms): 12 s on 4 vCPUs (AMD EPYC).", "Our DFT code, r²SCAN single point, 2 runs (14 atoms): 26 s (36 k-points, spin-polarised) and 40 s (160 k-points) on 4 vCPUs (Intel Xeon).", "Our DFT code, r²SCAN relaxation (14 atoms, 36 k-points, 6 steps): 33 s on 4 vCPUs (Intel Xeon).", "Our DFT code, r²SCAN single point with band energies (14 atoms, 36 k-points, bands at 99 k-points): 9 s on 16 vCPUs (AMD EPYC).", "Our DFT code, r²SCAN single point with band energies (14 atoms, 36 k-points, bands at 30 k-points): 23 s on 4 vCPUs (Intel Xeon).", "Together these used 11 vCPU-minutes."]}}